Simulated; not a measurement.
{"formula": "BiSbTe3", "space_group": "P2/m", "property": "point defect", "of": {"defect": "interstitial Sb"}, "method": {"name": "r²SCAN+rVV10 supercell at one k-point, searched from several starting structures in PBEsol, corrected for its size, and set against HSE06's band edges, with the energies of the states that are stable or nearly so from a larger supercell of 100 atoms", "program": "VASP 6.6.1, with our DFT code for the band edges and the permittivity, and pydefect 0.10.1 for the correction", "known_error": "This sort of defect wasn't checked systematically, but donors' levels deeper than 0.1 eV were 0.4 eV from measured ones on average, and anion vacancies' 0.6 eV; formation energies were 0.5 eV off for Schottky and Frenkel pairs, nearly all in halides, and a like calculation of neutral oxygen vacancies was 0.8 eV off; those tests had no larger supercell."}, "notes": ["Only its likeliest places were calculated, so a lower one may have been missed. Only the nearest neighbours are listed, so longer bonds may be left out.", "The remaining notes are on the crystal's structure and ground state.", "The ground state's two gaps alone don't show whether spin–orbit coupling has inverted the bands.", "Without spin–orbit coupling, the gap in r²SCAN+rVV10 of a compound of Pb, Bi or Po can be far wider than the real one, as it is in PbTe and Bi₂Te₃.", "With spin–orbit coupling a gap in r²SCAN+rVV10 is usually too narrow, unless the bands are inverted, so it needn't be nearer the real one than the gap without."], "caution": "Some of these results are doubtful; see the notes after them.", "structure": {"cell": {"a": 7.521, "b": 4.338, "c": 10.715, "beta": 103.49}, "sites": [["Bi", "2m", 0.3964, 0, 0.1946], ["Sb", "2n", 0.1015, 0.5, 0.8087], ["Te", "1a", 0, 0, 0], ["Te", "1e", 0.5, 0.5, 0], ["Te", "2m", 0.207, 0, 0.6467], ["Te", "2n", 0.2762, 0.5, 0.3593]], "relaxed_in": "r²SCAN+rVV10", "starting_structure": "an ordered model of a disordered alloy, made by putting other elements into a structure from the Materials Project or the Crystallography Open Database and relaxing it with the learned potential PET-OMat"}, "values": {"host_band_gap_eV": 0.63, "stable_charges": [3, 1], "further_charges_may_be_stable": true, "transition_levels": [{"charges": "+3/+1", "above_valence_band_eV": 0.51, "below_conduction_band_eV": 0.13}], "formation_energy_with_fermi_level_at_valence_band_top_eV": {"+3": 0.63, "+1": 1.65}, "formation_energy_with_fermi_level_in_mid_gap_eV": 1.58, "growth_for_these_energies": {"favours_the_defect": "most", "chemical_potentials_from_elements_at_0_K_eV": {"Sb": 0.0}, "in_equilibrium_with": ["elemental Sb"]}, "opposite_growth": {"chemical_potentials_from_elements_at_0_K_eV": {"Sb": -0.33}, "in_equilibrium_with": ["elemental Te", "solid Bi₂Te₃ from the Materials Project"], "adds_to_formation_energy_eV": 0.33}}, "ground_state": {"method": "r²SCAN+rVV10", "program": "our DFT code", "energy_above_hull_meV_per_atom": 0, "magnetic_order": "none"}, "notes_on_the_results": {"notes": ["Charges from +3 to +1 were calculated, in a supercell of 50 atoms whose images lie 11.5 Å apart. There, at one mean-value k-point, away from Γ, VASP relaxed 26 defect structures with PBEsol, and then, with r²SCAN+rVV10, the best at each charge that the defect held. A relaxation stops, often at its first step in the second functional, once it is predicted to gain under 4 meV more in the first or 8 meV in the second, and that gain is counted. One that runs out of steps may have up to 50 meV left. The size correction (after Kumagai and Oba) uses a static permittivity of 23 to 154 by axis, from our DFT code's perturbation theory with r²SCAN. That functional gives this crystal a direct gap of only 0.49 eV, so the permittivity is a rough one, from a coarse k-mesh that avoids the points of high symmetry.", "Aligned by the mean electrostatic potential, HSE06's valence-band top lies 0.14 eV below r²SCAN+rVV10's, and its conduction-band bottom 0.04 eV above r²SCAN+rVV10's, whose gap is 0.46 eV with the supercell's settings. These values leave out spin–orbit coupling, which narrows the ground state's gap by 0.37 eV. Unless it is said below, a deep level stays put while those edges move, so its depth changes by that edge's shift.", "With r²SCAN+rVV10, VASP also relaxed the states that are stable or nearly so in a larger supercell, of 100 atoms whose images lie 15.1 Å apart, and corrected them likewise. That changed their energies by +0.10 eV at +3, +0.08 eV at +2 and +0.14 eV at +1. The results include those changes, while the structures and any other state's energy are the first cell's. Counting from the valence-band top, the first cell alone gave (+3/+1) at 0.49 eV; (+1/0) shallow, under 0.01 eV from the conduction-band bottom by a hydrogen-like model. Not all of that is settled. A still larger cell might move the formation energy by up to as much again, either way.", "The level (+3/+1) takes more than one electron at once (negative U), and there the charge +2 lies 0.12 eV higher by a hydrogen-like estimate.", "At a charge of +3, it has 6 Te at 3.00 to 3.06 Å and 2 Bi at 3.56 Å. At a charge of +1, it has 5 Te at 2.86 to 3.31 Å and 1 Sb at 2.89 Å, and one Te atom has moved 0.8 Å away from it.", "No run was made at a negative charge, since the search stops where PBEsol shows no level of the defect's own for more electrons, so such a state isn't ruled out.", "No charge more negative than +1 was calculated. The defect may rearrange again to take more carriers, so which of those are stable isn't known.", "These numbers aren't settled, and are only for information. With the Fermi level at the valence-band top, the formation energy came out at 2.28 eV at a charge of 0. Counted from the valence-band top, the runs put the level (+1/0) at 0.63 eV."]}, "run_times": {"this_property": ["Our DFT code, r²SCAN single point, 2 runs (10 atoms): 9 s (30 k-points) and 19 s (120 k-points) on 4 vCPUs (AMD EPYC).", "Our DFT code, r²SCAN single point with band energies (10 atoms, 72 k-points, bands at 124 k-points): 15 s on 16 vCPUs (AMD EPYC).", "Our DFT code, r²SCAN single point with band energies, 3 runs (10 atoms): from 14 s (70 k-points, bands at 4 k-points) to 20 s (72 k-points, bands at 33 k-points) on 4 vCPUs (AMD EPYC), summing to 49 s.", "Our DFT code, HSE06 single point with band energies (10 atoms, 50 k-points, bands at 7 k-points): 4.8 min on 16 vCPUs (AMD EPYC).", "Our DFT code, r²SCAN DFPT permittivity and Born charges with their ground state (10 atoms, 30 k-points): 2.0 min on 16 vCPUs (AMD EPYC).", "Our DFT code, r²SCAN DFPT Γ-point phonons with their ground state (10 atoms, 30 k-points): 6.3 min on 16 vCPUs (AMD EPYC).", "pydefect, finite-size charge corrections, 32 runs: 2 to 4 s each on 4 vCPUs, summing to 98 s.", "Its runs, timed or not, include those on the perfect crystal, and any on an element, but not those behind its hull of competing phases."]}}